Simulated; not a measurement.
{"formula": "Nb5V", "space_group": "C2/m", "property": "plasma frequency and Fermi velocity", "method": {"name": "r²SCAN", "program": "The DFT code and BoltzTraP2 26.3.1", "known_error": "In our tests on 28 metals, its plasma frequencies missed the measured ones by 13% in the median and were mostly too high, most of all in the magnets Fe and FeSn, at 1.7 and 2.6 times the measured."}, "notes": ["The sums over the Fermi surface are at 300 K, without spin–orbit coupling, averaged over magnetic domains. The plasma frequency is Drude's, unscreened. All electrons are taken to have one mean free path λ, which isn't calculated. Correlations that make electrons heavier are left out.", "These are the figures of the magnetic order that is given, and can change much with that order.", "The remaining notes are on the crystal's structure and ground state.", "r²SCAN can give a metal moments that are too large, or that the real one lacks, and can choose the wrong order."], "caution": "Some of these results are doubtful; see the notes after them.", "values": {"plasma_frequency_eV": 3.94, "rms_fermi_velocity_1e5_m_per_s": 3.0, "resistivity_times_mean_free_path_1e-16_ohm_m2": 10.8, "lowest_plasma_frequency_eV": 3.71, "highest_plasma_frequency_eV": 4.18, "resistivity_times_mean_free_path_along_best_axis_1e-16_ohm_m2": 10.0, "resistivity_times_mean_free_path_along_worst_axis_1e-16_ohm_m2": 12.2}, "structure": {"cell": {"a": 10.305, "b": 3.28, "c": 6.524, "beta": 108.15}, "sites": [["Nb", "2a", 0, 0, 0], ["Nb", "4i", 0.3334, 0, 0.6642], ["Nb", "4i", 0.337, 0, 0.171], ["V", "2c", 0, 0, 0.5]], "relaxed_in": "r²SCAN", "starting_structure": "a calculated one from the Alexandria database"}, "ground_state": {"method": "r²SCAN", "program": "dft", "energy_above_hull_meV_per_atom": 37, "magnetic_order": "antiferromagnetic"}, "notes_on_the_results": {"notes": ["The plasma frequency is 4.18 eV at 12° from a, 3.91 along b and 3.71 at 12° from the normal to the ab plane, with a root mean square of 3.94. On their own k-mesh, these sums have 1.15 states per eV and atom at the Fermi level.", "The resistivity times λ is 10.0 × 10⁻¹⁶ Ω m² along [10−1], 10.5 along b and 12.2 at 25° from [101], with a harmonic mean of 10.8.", "These figures aren't quite converged: between the two densest k-meshes that were used, the lowest, the middle and the highest plasma frequency differ by 0.16, 0.16 and 0.10 eV, and their root mean square by 4%.", "A check of the slopes at some points suggests that the interpolation makes the plasma frequency about 5% too low.", "The remaining notes are on the crystal's structure and ground state.", "A non-collinear magnetic order, of which none was calculated, is likely to be lower.", "In its magnetic order, a distortion strains the crystal by up to 0.2%, which is averaged out in the structure that is given."]}, "run_times": {"this_property": ["r²SCAN single point with band energies, 78 runs (24 atoms, 256 k-points, spin-polarised): from 2.0 min (bands at 101 k-points) to 6.1 min (bands at 305 k-points) on 16 vCPUs, summing to 4.8 h.", "BoltzTraP2, band interpolation and Boltzmann transport, 4 runs (24 atoms, 44 bands): from 5 s (101 irreducible k-points) to 23 s (1,946 irreducible k-points) on 4 vCPUs (AMD EPYC), summing to 43 s.", "BoltzTraP2, band interpolation and Boltzmann transport, 2 runs (24 atoms, 44 bands): 74 s (5,509 irreducible k-points) and 7.4 min (11,594 irreducible k-points) on 32 vCPUs (AMD EPYC).", "Together these used 81 vCPU-hours."]}}